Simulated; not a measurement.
{"formula": "HgBi2", "space_group": "P-3m1", "property": "electron–phonon coupling and superconductivity", "method": {"name": "An attempt at harmonic phonons and their coupling to the electrons by linear response in r²SCAN, without spin–orbit coupling, and then at the isotropic Eliashberg equations, with an assumed μ* of 0.13, the conventional value (arXiv:cond-mat/9604124), which we take at the phonons' root mean square energy", "program": "dft", "known_error": "In our tests, several metals that have been made had an imaginary phonon in PBEsol, and of the 48 that didn't, three had one in r²SCAN."}, "notes": ["The DFT code relaxed the crystal again in r²SCAN, where its volume is 6.0% larger and its cell's proportions change by 4%. Linear response gave its harmonic phonons and their coupling to the electrons, on a mesh that stands for a supercell 13 Å wide. The electrons' smearing of 0.4 eV, with which the phonons were calculated, can hide a weak charge-density wave. For the sums over the Fermi surface, the phonons and their coupling were interpolated onto a much denser mesh.", "Spin–orbit coupling is left out, which may matter with Hg and Bi.", "The second relaxation and the linear response have no dispersion forces."], "caution": "Some of these results are doubtful; see the notes after them.", "values": {"electron_phonon_coupling_lambda": null, "superconducting_temperature_K": null}, "structure": {"cell": {"a": 4.469, "c": 5.561}, "sites": [["Hg", "1a", 0, 0, 0], ["Bi", "2d", "1/3", "2/3", 0.3453]], "relaxed_in": "r²SCAN+rVV10", "starting_structure": "a calculated one, made by putting other elements into a structure from the Materials Project or the Crystallography Open Database and relaxing it with the learned potential PET-OMat"}, "ground_state": {"method": "r²SCAN+rVV10", "program": "dft", "energy_above_hull_meV_per_atom": 59, "magnetic_order": "none"}, "notes_on_the_results": {"notes": ["No value is given. Its phonons are real at the calculated wavevectors but come out imaginary between them, as they do in a crystal that is nearly unstable, or on a mesh that is too coarse. One such is 0.4i meV, which may be a real instability or the interpolation's fault. There were 5 runs, in which the phonons' mesh, the k-points and the Fermi surface's mesh stood for supercells of the following widths. At 12, 35 and 93 Å, some phonons came out imaginary between the calculated wavevectors, and λ was 1.09. At 13, 27 and 108 Å, some phonons came out imaginary between the calculated wavevectors, and λ was 1.07. At 17, 33 and 100 Å, some phonons came out imaginary between the calculated wavevectors. At 19, 39 and 97 Å, the same happened. At 22, 45 and 135 Å, the same happened. No larger mesh was tried, by our limits on a calculation's memory and time. The last run that gave numbers is the one at 13, 27 and 108 Å.", "The run's numbers follow all the same. They may be far off.", "Coupling: λ = 1.07, with 0.25 states per eV per atom at r²SCAN's Fermi level. The density of states is averaged over much less than 0.1 eV, and a mean over that range differs from it. The phonons that couple have a logarithmic mean of 3.2 meV and a root mean square of 4.8 meV, so λ⟨ω²⟩ = 24 meV². That product goes inversely as the mass of the atoms that move, so it weighs light atoms most, and compares the strength of scattering only between crystals of like masses. The highest phonon is 14.6 meV.", "Phonons under 2.9 meV give half of λ. Phonons this soft may be real, or too soft. In our test, r²SCAN gave Cd such phonons, and over twice its measured λ. By wavevector, the 30% of the zone that couples most strongly gives half. The three lowest of the 9 branches give 79%. By the atoms that move, Hg gives 0.44 and Bi gives 0.63.", "Transition: the isotropic Eliashberg equations give 2.4 K with an assumed repulsion of μ* = 0.13 at the phonons' root mean square energy, 2.8 K with 0.10 and 2.0 K with 0.16. McMillan's formula gives 2.5 K, and Allen and Dynes's 2.6 K.", "The anisotropic equations, which let the gap vary over the Fermi surface as it can in a clean crystal, and follow the density of states away from the Fermi level, give 2.4 K. At a quarter of that temperature, the middle 90% of the states at the Fermi level have gaps of 0.32 to 0.46 meV, a spread of 35% of their mean.", "The coupling makes the electrons 1 + λ = 2.07 times as heavy, and with that their heat capacity over the temperature is γ = 3.66 mJ/(mol K²) per formula unit. The bands alone give a plasma energy of E = 3.7 eV and a Fermi speed of v = 0.85 × 10⁶ m/s, in the mean over directions. Without defects, the London penetration depth is then ħc√(1 + λ)/E = 76 nm. Mitrović's fit gives a superconducting gap of Δ = 0.398 meV for the isotropic transition, and so a coherence length of ħv/(πΔ(1 + λ)) = 217 nm.", "With an eighth of the points on the mesh for the Fermi surface, λ comes out 2% higher, and the transition within 0.1 K. The full mesh's density of states is within 3% of the converged one. These numbers are from the run at 13, 27 and 108 Å. The usual correction of the interpolated phonons, from a finer mesh of k-points, couldn't be had, so they are interpolated plainly, which can put λ a fifth or more off.", "The remaining notes are on the crystal's structure and ground state.", "Spin–orbit coupling takes the ground state's density of states at the Fermi level from 0.28 to 0.44 per eV per atom."]}, "run_times": {"this_property": ["r²SCAN single point (3 atoms, 100 k-points): 4 s on 4 vCPUs (AMD EPYC).", "r²SCAN relaxation (3 atoms, 525 k-points, 6 steps): 10 s on 4 vCPUs (AMD EPYC).", "r²SCAN relaxation (3 atoms, 2,304 k-points, 6 steps): 27 s on 16 vCPUs (Intel Xeon).", "r²SCAN DFPT electron–phonon coupling with its ground state, Boltzmann resistivity and Eliashberg equations, 2 runs (3 atoms, 18-point q-mesh, 9,216-point fine k- and q-mesh): 4.1 min (486 k-points) and 11 min (144 k-points) on 16 vCPUs (AMD EPYC).", "r²SCAN DFPT electron–phonon coupling with its ground state, Boltzmann resistivity and Eliashberg equations, completed despite an imaginary phonon (3 atoms, 288 k-points, 36-point q-mesh, 7,776-point fine k- and q-mesh): 15 min on 16 vCPUs (AMD EPYC).", "r²SCAN DFPT electron–phonon coupling with its ground state, Boltzmann resistivity and Eliashberg equations, completed despite an imaginary phonon, 2 runs (3 atoms): 4.6 min (800 k-points, 100-point q-mesh, 21,600-point fine k- and q-mesh) and 5.4 min (576 k-points, 72-point q-mesh, 9,000-point fine k- and q-mesh) on 60 vCPUs (Intel Xeon).", "Together these used 18 vCPU-hours."]}}